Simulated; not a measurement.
{"formula": "CuV2O6", "space_group": "P-1", "property": "shifts of the vibrations at Γ with pressure", "method": {"name": "harmonic modes at Γ, from force constants by displacements in r²SCAN, in cells with 2% less and more volume, with the shape and atoms relaxed, in the same magnetic order", "program": "The DFT code, with our own scripts for the modes and their slopes", "known_error": "We haven't tested a magnet's slopes against measurement, but in 14 insulators without moments, half of 62 measured slopes, all under 10 cm⁻¹ per GPa, were met within 0.4."}, "notes": ["A Grüneisen parameter is −d ln ν/d ln V, and a slope is that times the frequency over the bulk modulus, both at zero pressure and 0 K.", "In our tests, two codes' Grüneisen parameters differed by up to 0.15 for lines above 170 cm⁻¹, and mostly by up to 0.4 for those from 90 to 150, and none under 90 was compared. For a line near 90 cm⁻¹ that pressure softens fast, they were −5.9 and −4.4.", "Polar modes are taken at their transverse frequencies.", "The cell's angles change too, so the axes' changes needn't add up to the volume's.", "The remaining notes are on the crystal's structure and ground state.", "r²SCAN can choose the wrong magnetic order, or give one to a crystal that really has none."], "caution": "Some of these results are doubtful; see the notes after them.", "values": {"highest_mode_slope_cm-1_per_GPa": -11.6, "highest_mode_gruneisen_parameter": -0.17, "least_gruneisen_parameter_of_modes_from_50_cm-1": null, "modes": [{"frequency_cm-1": 104, "symmetry": "Ag", "allowed_in": "Raman", "gruneisen_parameter": null, "slope_cm-1_per_GPa": null, "kinetic_energy_and_motion": "O 67%, V 33%"}, {"frequency_cm-1": 115, "symmetry": "Au", "allowed_in": "infrared", "gruneisen_parameter": 0.3, "slope_cm-1_per_GPa": 2.4, "kinetic_energy_and_motion": "Cu 72%, V 18%"}, {"frequency_cm-1": 176, "symmetry": "Ag", "allowed_in": "Raman", "gruneisen_parameter": 2.72, "slope_cm-1_per_GPa": 34.7, "kinetic_energy_and_motion": "O 93%"}, {"frequency_cm-1": 181, "symmetry": "Au", "allowed_in": "infrared", "gruneisen_parameter": 0.16, "slope_cm-1_per_GPa": 2.1, "kinetic_energy_and_motion": "O 53%, Cu 33%"}, {"frequency_cm-1": 189, "symmetry": "Ag", "allowed_in": "Raman", "gruneisen_parameter": 0.59, "slope_cm-1_per_GPa": 8.0, "kinetic_energy_and_motion": "V 77%, O 23%"}, {"frequency_cm-1": 218, "symmetry": "Au", "allowed_in": "infrared", "gruneisen_parameter": 0.07, "slope_cm-1_per_GPa": 1.2, "kinetic_energy_and_motion": "O 49%, Cu 36%"}, {"frequency_cm-1": 255, "symmetry": "Ag", "allowed_in": "Raman", "gruneisen_parameter": 0.24, "slope_cm-1_per_GPa": 4.4, "kinetic_energy_and_motion": "O 75%, V 25%"}, {"frequency_cm-1": 265, "symmetry": "Au", "allowed_in": "infrared", "gruneisen_parameter": -0.02, "slope_cm-1_per_GPa": -0.3, "kinetic_energy_and_motion": "O 72%, Cu 18%"}, {"frequency_cm-1": 284, "symmetry": "Ag", "allowed_in": "Raman", "gruneisen_parameter": 0.25, "slope_cm-1_per_GPa": 5.1, "kinetic_energy_and_motion": "O 78%, V 22%"}, {"frequency_cm-1": 290, "symmetry": "Au", "allowed_in": "infrared", "gruneisen_parameter": 0.02, "slope_cm-1_per_GPa": 0.4, "kinetic_energy_and_motion": "O 77%"}, {"frequency_cm-1": 314, "symmetry": "Ag", "allowed_in": "Raman", "gruneisen_parameter": -0.12, "slope_cm-1_per_GPa": -2.8, "kinetic_energy_and_motion": "O 77%, V 23%"}, {"frequency_cm-1": 371, "symmetry": "Ag", "allowed_in": "Raman", "gruneisen_parameter": 0.55, "slope_cm-1_per_GPa": 14.7, "kinetic_energy_and_motion": "O 74%, V 26%"}, {"frequency_cm-1": 371, "symmetry": "Au", "allowed_in": "infrared", "gruneisen_parameter": 0.27, "slope_cm-1_per_GPa": 7.3, "kinetic_energy_and_motion": "O 66%, Cu 24%"}, {"frequency_cm-1": 380, "symmetry": "Au", "allowed_in": "infrared", "gruneisen_parameter": 0.07, "slope_cm-1_per_GPa": 2.0, "kinetic_energy_and_motion": "O 85%"}, {"frequency_cm-1": 441, "symmetry": "Ag", "allowed_in": "Raman", "gruneisen_parameter": -0.13, "slope_cm-1_per_GPa": -4.2, "kinetic_energy_and_motion": "O 65%, V 35%"}, {"frequency_cm-1": 448, "symmetry": "Au", "allowed_in": "infrared", "gruneisen_parameter": 0.06, "slope_cm-1_per_GPa": 1.8, "kinetic_energy_and_motion": "O 67%, Cu 22%"}, {"frequency_cm-1": 504, "symmetry": "Au", "allowed_in": "infrared", "gruneisen_parameter": null, "slope_cm-1_per_GPa": null, "kinetic_energy_and_motion": "O 87%; stretches V–O"}, {"frequency_cm-1": 549, "symmetry": "Ag", "allowed_in": "Raman", "gruneisen_parameter": null, "slope_cm-1_per_GPa": null, "kinetic_energy_and_motion": "O 100%"}, {"frequency_cm-1": 575, "symmetry": "Au", "allowed_in": "infrared", "gruneisen_parameter": -0.24, "slope_cm-1_per_GPa": -9.8, "kinetic_energy_and_motion": "O 67%, V 31%"}, {"frequency_cm-1": 756, "symmetry": "Ag", "allowed_in": "Raman", "gruneisen_parameter": null, "slope_cm-1_per_GPa": null, "kinetic_energy_and_motion": "O 98%; stretches V–O"}, {"frequency_cm-1": 843, "symmetry": "Ag", "allowed_in": "Raman", "gruneisen_parameter": -0.11, "slope_cm-1_per_GPa": -6.4, "kinetic_energy_and_motion": "O 68%, V 32%; stretches V–O"}, {"frequency_cm-1": 846, "symmetry": "Au", "allowed_in": "infrared", "gruneisen_parameter": -0.1, "slope_cm-1_per_GPa": -5.8, "kinetic_energy_and_motion": "O 71%, V 29%; stretches V–O"}, {"frequency_cm-1": 892, "symmetry": "Au", "allowed_in": "infrared", "gruneisen_parameter": -0.37, "slope_cm-1_per_GPa": -23.7, "kinetic_energy_and_motion": "O 85%; stretches V–O"}, {"frequency_cm-1": 959, "symmetry": "Ag", "allowed_in": "Raman", "gruneisen_parameter": -0.17, "slope_cm-1_per_GPa": -11.6, "kinetic_energy_and_motion": "O 82%, V 18%; stretches V–O"}], "bulk_modulus_GPa": 14, "percent_change_of_axes_for_1_percent_of_volume": {"a": 0.12, "b": 0.35, "c": 0.17}}, "structure": {"cell": {"a": 3.592, "b": 4.904, "c": 6.68, "alpha": 77.59, "beta": 86.51, "gamma": 73.87}, "sites": [["Cu", "1a", 0, 0, 0], ["V", "2i", 0.2122, 0.5481, 0.681], ["O", "2i", 0.0808, 0.8652, 0.752], ["O", "2i", 0.2856, 0.2826, 0.8877], ["O", "2i", 0.2734, 0.4686, 0.3986]], "relaxed_in": "r²SCAN", "starting_structure": "a calculated one from the Materials Project"}, "ground_state": {"method": "r²SCAN", "program": "dft", "energy_above_hull_meV_per_atom": 0, "magnetic_order": "ferromagnetic", "kind_of_order_is_decided_in_this_method": false}, "notes_on_the_results": {"notes": ["The lines at 104, 504, 549 and 756 cm⁻¹ move too unevenly on the two sides to have a single slope. Squeezing and stretching give Grüneisen parameters of 4.45 and −0.83 at 104 cm⁻¹; 0.00 and 0.37 at 504 cm⁻¹; −0.34 and 0.04 at 549 cm⁻¹; −0.14 and 0.22 at 756 cm⁻¹. Any other figure for such a line is the mean of the two sides', and counts as no value.", "A separate calculation of its harmonic spectrum, by frozen waves, found no imaginary mode at its own wavevectors.", "The remaining notes are on the crystal's structure and ground state.", "The magnetic order is undecided, since the lowest states are too close to rank with confidence.", "The gap depends on the order: in r²SCAN and on the same k-points, another state, with opposed spins and no net moment, has a gap that is 0.07 eV wider.", "Without a U, the gap in r²SCAN of a compound with moments on an open d shell can be several times too narrow."]}, "run_times": {"this_property": ["r²SCAN relaxation in a fixed cell, 11 runs (9 atoms, 378 k-points, spin-polarised): from 12 s (1 step) to 39 s (6 steps) on 16 vCPUs (AMD EPYC), summing to 5.3 min.", "r²SCAN finite-difference Γ-point phonons with their ground state, 3 runs (9 atoms, 140 k-points, spin-polarised): 6.0 to 10 min each on 16 vCPUs, summing to 23 min.", "Together these used 7.4 vCPU-hours."]}}